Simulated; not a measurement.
{"formula": "MoRuP", "space_group": "Pnma", "property": "altermagnetism and spin splitting", "method": {"name": "r²SCAN", "program": "The DFT code and BoltzTraP2 26.3.1", "known_error": "Its classing of a given order agreed with a second analysis for all 137 antiferromagnets in our tests, and r²SCAN overstated the largest splitting by 40% in the one metal that we set against photoemission (Yang et al., arXiv:2405.12575)."}, "notes": ["A mean splitting is over a k-mesh with points where symmetry allows no splitting, which in our tests made it typically 5% too low, and can hide most of a small one.", "The remaining notes are on the crystal's structure and ground state.", "The measured crystal that matches it was made under high pressure, and may be only metastable at normal pressure.", "r²SCAN can give a metal moments that are too large, or that the real one lacks, and can choose the wrong order."], "caution": "The crystal's structure or ground state is in some doubt; see the notes after the results.", "values": {"is_altermagnet": true, "largest_spin_moment_within_a_sphere_μB": 0.49, "wave_type": "d", "mean_splitting_in_the_top_1_eV_of_filled_states_eV": 0.044, "mean_splitting_in_the_bottom_1_eV_of_empty_states_eV": 0.035, "largest_splitting_in_those_filled_states_eV": 0.309, "largest_spin_polarisation_of_a_current_percent": 15, "is_clearly_below_other_sorts_of_order": null, "best_other_order_less_best_altermagnet_meV_per_magnetic_atom": 6.3}, "structure": {"cell": {"a": 6.106, "b": 3.817, "c": 6.945}, "sites": [["Mo", "4c", 0.0265, 0.25, 0.1676], ["Ru", "4c", 0.1419, 0.25, 0.5673], ["P", "4c", 0.2606, 0.25, 0.8816]], "relaxed_in": "r²SCAN", "starting_structure": "a measured one from the Crystallography Open Database"}, "ground_state": {"method": "r²SCAN", "program": "dft", "energy_above_hull_meV_per_atom": 0, "magnetic_order": "antiferromagnetic"}, "notes_on_the_results": {"notes": ["In the calculated order, spins are parallel out to 3.03 Å, and opposed in all of the Mo–Mo pairs at 3.26 Å and in none at 3.82 Å. The real crystal's pattern can be another.", "It is an altermagnet, of d-wave type. No translation or inversion takes one spin's atoms to the other's, but a twofold screw rotation does. So the two spins' bands are split, with a sign that changes across two surfaces through Γ. Of the orders that were searched, the best that isn't an altermagnet lies 7.9 meV per Mo higher. An order that alternates from cell to cell is no altermagnet. For each of the 7 distinct ways to double the cell, the one that is most like this order was also run, with no atom moved from this order's own relaxed structure. The lowest of those, which alternates across the (001) planes, lies 6.3 meV per Mo higher. One more start in a doubled cell had only some of the spins alternate. Its cell and atoms were relaxed, after which its last run ends as an altermagnet, and isn't counted. The energy that is given for the best other order counts the lowest of the doubled cells too.", "The splittings leave out spin–orbit coupling, and are between each band and the same band of the other spin at its k-point. The largest splitting found in the top 1 eV of the filled states is 0.31 eV, between −0.63 and −0.32 eV from the Fermi level, at a point near k = (0.38, 0, 0.29). Bands are paired in order of energy, which understates a splitting where they cross. By BoltzTraP2, at 300 K and with one relaxation time for both spins, a current is polarised by up to 15%, one way roughly along [3 0 2] and the other way roughly along [3 0 −2]. Here k is in the reciprocal axes of the conventional cell.", "The remaining notes are on the crystal's structure and ground state.", "Learned potentials relaxed some other structures of this formula and put them higher, and DFT didn't calculate them, so one may still be lower."]}, "run_times": {"this_property": ["BoltzTraP2, band interpolation and Boltzmann transport for one spin (12 atoms, 6 bands, 342 irreducible k-points): 2 s on 16 vCPUs (AMD EPYC).", "r²SCAN single point, 13 runs (spin-polarised): from 3.1 min (12 atoms, 256 k-points) to 11 min (24 atoms, 128 k-points) on 4 vCPUs (Intel Xeon), summing to 87 min.", "r²SCAN relaxation, with its SCF unconverged (24 atoms, 120 k-points, spin-polarised): 7.3 min on 16 vCPUs (Intel Xeon).", "r²SCAN relaxation (24 atoms, 120 k-points, spin-polarised, 2 steps): 14 min on 16 vCPUs (Intel Xeon).", "Together these used 12 vCPU-hours."]}}